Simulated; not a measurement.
{"formula": "Sr3Ag8In3", "space_group": "Immm", "property": "relaxed structure and formation energy", "method": {"name": "r²SCAN", "program": "dft", "known_error": "On alloys and other crystals with few anions or none in our tests, it missed measured formation enthalpies by 0.05 eV per atom and volumes by 1.5% on average. Its competing phases and elements may have used any of our builds. Put on one zero, their energies agreed within 0.13 meV per atom in nine of ten, but about one magnetic run in fifty ended in another state."}, "notes": ["A learned potential took the relaxation's first steps, and DFT finished it. No distortion of lower symmetry was looked for, except any that an order of spins or orbitals brings, so the crystal may be unstable against one.", "The hull is built from a list of measured and predicted phases of these elements, in the same method. Most of those were relaxed by a learned potential and then loosely by DFT, which in a few left the potential's cell as it was.", "In our tests the cohesive energies of 22 transition metals missed by 0.4 eV per atom on average, and a compound carries its elements' errors in proportion.", "The states at the Fermi level are averaged over about 0.1 eV.", "A label such as Sr1 counts that element's sites, in the structure's order.", "The formation energy is relative to fcc Sr (ferromagnetic in r²SCAN, unlike the real metal; the moments lower that metal by about 8 meV per Sr atom), fcc Ag and tetragonal In."], "values": {"formation_energy_eV_per_atom": -0.257, "energy_above_hull_meV_per_atom": 59, "cohesive_energy_eV_per_atom": 2.8, "band_gap_eV": 0.0, "states_at_fermi_level_per_eV_per_atom": 0.48, "unenhanced_sommerfeld_coefficient_mJ_per_K2_per_mol_of_atoms": 1.13, "density_g_per_cm3": 7.27, "volume_Å3_per_atom": 23.98, "magnetic_order": "none", "dimensions_of_bonding": 3, "is_polar": false, "nearest_neighbours_Å": {"Ag–Ag": 2.79, "Ag–In": 2.81, "Sr–Ag": 3.31}, "neighbours": {"Sr1": "12 Ag (4 at 3.42 and 8 at 3.66 Å) and 4 In at 3.72 Å", "Sr2": "12 Ag at 3.31 to 3.63 Å and 4 In (2 at 3.56 and 2 at 3.73 Å)", "Ag1": "3 Ag (2 at 2.81 and 1 at 2.86 Å), 3 In (1 at 2.90 and 2 at 3.07 Å) and 4 Sr (2 at 3.34, 1 at 3.42 and 1 at 3.63 Å)", "Ag2": "4 Ag (1 at 2.79, 2 at 2.81 and 1 at 2.86 Å), 1 In at 2.81 Å and 5 Sr (2 at 3.31, 1 at 3.60 and 2 at 3.66 Å)", "In1": "4 Ag at 2.90 Å, 4 In at 3.18 Å and 4 Sr at 3.73 Å [cuboctahedron]", "In2": "6 Ag (2 at 2.81 and 4 at 3.07 Å), 2 In at 3.18 Å and 4 Sr (2 at 3.56 and 2 at 3.72 Å)"}, "lowest_mixture_of_other_formulas": [{"formula": "SrAg5", "space_group": "P6/mmm", "share_of_atoms": 0.643, "formation_energy_eV_per_atom": -0.181, "structure_is_from": "the Materials Project"}, {"formula": "SrIn2", "space_group": "P6_3/mmc", "share_of_atoms": 0.321, "formation_energy_eV_per_atom": -0.621, "structure_is_from": "the Materials Project"}, {"formula": "Ag", "share_of_atoms": 0.036}], "energy_above_that_mixture_meV_per_atom": 59}, "structure": {"cell": {"a": 4.757, "b": 9.932, "c": 14.21}, "sites": [["Sr", "2a", 0, 0, 0], ["Sr", "4i", 0, 0, 0.2981], ["Ag", "8l", 0, 0.2831, 0.1366], ["Ag", "8l", 0, 0.3594, 0.3308], ["In", "2d", 0.5, 0, 0.5], ["In", "4h", 0, 0.2125, 0.5]], "relaxed_in": "r²SCAN", "before_relaxation": {"source": "a calculated one from the Alexandria database", "space_group": "Immm", "cell": {"a": 4.799, "b": 10.125, "c": 14.256}, "sites": [["Sr", "2a", 0, 0, 0], ["Sr", "4i", 0, 0, 0.2983], ["Ag", "8l", 0, 0.2829, 0.1354], ["Ag", "8l", 0, 0.3608, 0.3316], ["In", "2d", 0.5, 0, 0.5], ["In", "4h", 0, 0.2096, 0.5]]}}, "notes_on_the_results": {"notes": ["Another structure of this formula, one from Alexandria in space group C2/m, lies 28 meV per atom below the crystal. That structure has a formation energy of −0.286 eV per atom and 23.8 Å³ per atom, and is listed with 14 atoms in its primitive cell. On its own mesh of k-points, that structure's gap is zero in r²SCAN.", "No lower state came from starting with parallel spins."]}, "run_times": {"relaxation_and_ground_state": ["The learned potential PET-MAD, first guess at the structure, which DFT may not use (14 atoms): 10 s on 4 vCPUs (AMD EPYC).", "r²SCAN single point, 4 runs (14 atoms): from 21 s (96 k-points, light settings) to 57 s (96 k-points, spin-polarised, light settings) on 4 vCPUs (Intel Xeon), summing to 2.6 min.", "r²SCAN single point (14 atoms, 288 k-points): 11 s on 16 vCPUs (AMD EPYC).", "r²SCAN relaxation, 2 runs (14 atoms, 5 steps): 36 s (288 k-points) and 39 s (135 k-points) on 16 vCPUs (Intel Xeon).", "r²SCAN single point with band energies (14 atoms, 135 k-points, bands at 148 k-points): 91 s on 16 vCPUs (AMD EPYC).", "Together these used 58 vCPU-minutes."]}}